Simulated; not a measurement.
{"formula": "HfTi2Ag", "space_group": "P4/mmm", "property": "orbital make-up of the electronic states", "method": {"name": "r²SCAN, with Löwdin's projections of the states", "program": "our DFT code", "known_error": "In our tests on 61 crystals, our DFT code and VASP agreed within 0.05 eV on a centre and 1 point on a share nine times in ten, but another choice of orbitals often changes a share by 10 to 60% of itself, and typically moves a centre by 0.1 eV, or by 0.3 for an early metal's d and 0.7 for a metal's p."}, "notes": ["Our DFT code projects the states on free atoms' orbitals, made orthogonal by Löwdin's method, and our own script averages over energy, so counts and shares are approximate.", "A shell's centre is the mean energy of the middle 80% of its filled states, over all its element's atoms, and its marks are the means around their 10% and 90% points. Its count includes its share of the bonds, so a formally empty shell has one too.", "Energies are from the Fermi level, and states are counted down to −12 eV, or −17 for Hf 5d and Ti 3d. A shell may have gaps between its marks, so its centre is a mean and needn't be a level. Weight in a distant band can pull a mark far out, and the centre too.", "Densities of states are of both spins, and are converged to about 5%, except beside narrow peaks and in dips. Those at the Fermi level are averaged over about 0.1 eV, so beside a steep edge they take in its tail.", "The rest of the states lies in shells that aren't named, such as most elements' outer s, or in no orbital, as between the atoms. Most metals' empty p shells aren't projected on, so their neighbours' counts and shares take in part of that weight.", "These states are calculated without spin–orbit coupling, which would split Hf 5d."], "caution": "The crystal's structure or ground state is in some doubt; see the notes after the results.", "values": {"filled_shells": {"Hf 5d": {"electrons_per_atom": 3.2, "centre_eV": -1.52, "lower_mark_eV": -3.0, "upper_mark_eV": -0.5}, "Ti 3d": {"electrons_per_atom": 2.9, "centre_eV": -1.1, "lower_mark_eV": -3.5, "upper_mark_eV": -0.2}, "Ag 4d": {"electrons_per_atom": 9.7, "centre_eV": -5.3, "lower_mark_eV": -5.9, "upper_mark_eV": -4.4}}, "states_at_the_fermi_level_per_eV_per_atom": 0.73, "mean_states_per_eV_per_atom_in_ranges_from_the_fermi_level": {"−1.5 to 0 eV": 1.11, "−0.3 to 0 eV": 0.98, "0 to 0.3 eV": 0.88, "0 to 1.5 eV": 1.16}, "shares_at_the_fermi_level_percent": {"Ti 3d": 68, "Hf 5d": 8, "Ag 4d": 1, "the rest": 22}, "states_at_the_fermi_level_per_eV_per_atom_of_its_element": {"Hf 5d": 0.24, "Ti 3d": 0.99, "Ag 4d": 0.04}}, "structure": {"cell": {"a": 3.052, "c": 7.98}, "sites": [["Hf", "1a", 0, 0, 0], ["Ti", "2h", 0.5, 0.5, 0.258], ["Ag", "1b", 0, 0, 0.5]], "relaxed_in": "r²SCAN", "starting_structure": "a calculated one from the Alexandria database"}, "ground_state": {"method": "r²SCAN", "program": "our DFT code", "energy_above_hull_meV_per_atom": 85, "magnetic_order": "antiferromagnetic"}, "notes_on_the_results": {"notes": ["Within 1.5 eV of the Fermi level the density of states, per eV and atom and averaged over about 0.1 eV, is highest (2.26) at the upper end of that range. Within 1.5 eV of the Fermi level it is lowest (0.57) at +0.45 eV.", "The remaining notes are on the crystal's structure and ground state.", "DFT often gives a metal weak moments that the real one lacks, so this one's may not be real."]}, "run_times": {"this_property": ["Our DFT code, r²SCAN single point with density of states (8 atoms, 9×9×9 k-mesh, 16×16×16 k-mesh for the density of states, spin-polarised): 53 s on 16 vCPUs (Intel Xeon)."]}}